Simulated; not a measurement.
{"formula": "C4H10AuO2PSe2", "space_group": "Iba2", "property": "Bader charges", "method": {"name": "r²SCAN+rVV10, with Bader's analysis of the density", "program": "our DFT code", "known_error": "In our tests on over 100 crystals, our DFT code's and VASP's mean charges of an element differed by 0.01 e in the median, and by about 0.3 e at most, in perchlorates, where our DFT code's match a calculation with all the electrons."}, "notes": ["Sites are numbered by element in the order of the structure's list, and are given only where an element's atoms differ by 0.05 e or more.", "A Bader charge is not an oxidation state: in a salt it's usually smaller, and in an alloy it also counts how the atoms share the space.", "Our own script averages the atoms' charges, and gives any maximum of the density on a bond between two like atoms of a non-metal or metalloid to those atoms.", "The values leave out spin–orbit coupling.", "The remaining notes are on the crystal's structure and ground state.", "In our tests on compounds of Rh, Ir, Pd, Pt or Au with oxygen or a halogen, the gap in r²SCAN+rVV10 was typically 30 to 50% narrower than HSE06's, which may itself be too wide.", "With spin–orbit coupling a gap in r²SCAN+rVV10 is usually too narrow, so it needn't be nearer the real one than the gap without."], "caution": "The crystal's structure or ground state is in some doubt; see the notes after the results.", "structure": {"cell": {"a": 8.687, "b": 18.321, "c": 11.77}, "sites": [["Au", "4a", 0, 0, -0.0004], ["Au", "4a", 0, 0, 0.2485], ["H", "8c", -0.0048, 0.3895, 0.2913], ["H", "8c", 0.0019, 0.2186, 0.5831], ["H", "8c", 0.0122, 0.1508, 0.9753], ["H", "8c", 0.0638, 0.274, 0.3986], ["H", "8c", 0.0585, 0.4481, 0.1799], ["H", "8c", 0.1127, 0.3103, 0.9475], ["H", "8c", 0.1115, 0.2428, 0.8388], ["H", "8c", 0.1847, 0.2942, 0.219], ["H", "8c", 0.2528, 0.3592, 0.1186], ["H", "8c", 0.224, 0.1241, 0.7655], ["C", "8c", 0.047, 0.3913, 0.2069], ["C", "8c", 0.06, 0.2024, 0.0065], ["C", "8c", 0.056, 0.2609, 0.917], ["C", "8c", 0.1991, 0.3524, 0.2018], ["P", "8c", 0.2266, 0.3799, 0.6049], ["O", "8c", 0.0562, 0.3538, 0.6283], ["O", "8c", 0.2204, 0.1907, 0.0376], ["Se", "8c", 0.1494, 0.1116, 0.2657], ["Se", "8c", 0.2237, 0.4752, 0.4935]], "relaxed_in": "r²SCAN+rVV10", "starting_structure": "a measured one from the Crystallography Open Database"}, "values": {"mean_charges_e": {"Au": 0.02, "H": 0.04, "C": 0.2, "P": 2.07, "O": -1.36, "Se": -0.29}, "charges_of_unlike_sites_e": {"C1": 0.41, "C2": 0.42, "C3": 0.0, "C4": -0.01}, "mean_basin_volumes_Å3": {"Au": 26.1, "H": 6.7, "C": 8.9, "P": 9.1, "O": 14.3, "Se": 33.5}}, "ground_state": {"method": "r²SCAN+rVV10", "program": "our DFT code", "energy_above_hull_meV_per_atom": 108, "magnetic_order": "none"}, "notes_on_the_results": {"notes": ["The remaining notes are on the crystal's structure and ground state.", "Its volume ends 7% smaller than in the measured structure from which it began. The calculation leaves out thermal and zero-point expansion.", "The ground state's band edges weren't searched for again with spin–orbit coupling, so its gap with that may be too wide."]}, "run_times": {"this_property": ["Our DFT code, r²SCAN+rVV10 single point with Bader charges (80 atoms, 48 k-points): 64 s on 16 vCPUs (AMD EPYC)."]}}